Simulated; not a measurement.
{"formula": "Ti3Rh2Ir", "space_group": "P4/mmm", "property": "optical response and colour of a metal", "method": {"name": "r²SCAN", "program": "dft", "known_error": "In our tests on 21 metals, its reflectance near 633 nm missed the measured one by 4 percentage points in the median, but by 19 to 28 in copper, TiN and AuAl₂, and in an earlier test by 38 in VN."}, "notes": ["The spectrum is that of independent particles, without local fields or spin–orbit coupling. The free electrons' damping isn't calculated, but taken as 0.1 eV. The transitions between bands are smeared by 0.1 eV, and their lifetimes, which would smooth peaks and dips, are left out.", "A reflectance is a flat surface's at normal incidence, and the colour is that of its mirror reflection in daylight. They and ε are means over polarisations. The film is free-standing and has that mean ε, and the sunlight is AM1.5G. The sphere is far smaller than the wavelength, and a value for a range is a mean over photon energy. The dip is the lowest clear local minimum from 390 to 750 nm, and its place is only rough.", "These are the figures of the magnetic order that is given, and can change much with that order. The plasma energy and colour can be far off if the moments are false.", "The lowest plasmon is taken as the first energy at which ε₁ rises through zero with an ε₂ under 2, or under 5 if that zero is sharp. The strongest peak of energy loss can lie far higher. Over 8 eV ε₁ often grazes zero, so the plasmon can be many eV wide, and another zero could have counted. Its energy hasn't been tested against measurement."], "caution": "The crystal's structure or ground state is in some doubt; see the notes after the results.", "structure": {"cell": {"a": 2.939, "c": 10.27}, "sites": [["Ti", "1a", 0, 0, 0], ["Ti", "2g", 0, 0, 0.3331], ["Rh", "2h", 0.5, 0.5, 0.1734], ["Ir", "1d", 0.5, 0.5, 0.5]], "relaxed_in": "r²SCAN", "starting_structure": "a calculated one from the Alexandria database"}, "values": {"unscreened_plasma_energy_of_free_electrons_eV": 4.06, "least_unscreened_plasma_energy_over_polarisations_eV": 3.33, "polarisation_of_plasmon_and_onset": "across c", "lowest_plasmon_eV": 11.46, "interband_onset_eV": null, "reflectance_percent": {"450 nm": 51, "550 nm": 51, "633 nm": 54, "650 nm": 54}, "permittivity_at_633_nm": {"ε1": 4.6, "ε2": 24}, "dip_in_reflectance": {"wavelength_nm": 500, "reflectance_percent": 50}, "interband_ε2": {"0.5 eV": 84, "0.75 eV": 33, "1 eV": 27, "1.25 eV": 28, "1.5 eV": 28, "2 eV": 24, "3 eV": 23, "5 eV": 13}, "colour_CIELAB": {"L*": 77, "a*": 2, "b*": 0, "C*": 2}, "sunlight_absorbed_by_an_opaque_piece_percent": 42, "daylight_through_a_10_nm_film_percent": 20, "width_of_hyperbolic_range_eV": 0.0, "absorption_of_a_small_sphere_in_water_um2_per_um3": {"400 to 700 nm": 9.9, "700 to 1350 nm": 5.0}, "mean_interband_ε2_from_800_to_2500_nm": 33}, "ground_state": {"method": "r²SCAN", "program": "dft", "energy_above_hull_meV_per_atom": 24, "magnetic_order": "antiferromagnetic", "kind_of_order_is_decided_in_this_method": false}, "notes_on_the_results": {"notes": ["The free electrons' plasma energy is 4.06 eV (4.4 across c and 3.3 along c). The plasmon is given for light polarised across c, where the crystal conducts best. That polarisation's ε₁ first rises through zero at 0.84 eV, but with an ε₂ of 34 that is too damped to count as a plasmon. The lowest zero that is sharp, or has little loss, is the plasmon at 11.46 eV.", "Up to 8 eV, the mean ε₂ of the transitions between bands has a local peak of 24 at 3.3 eV. For light polarised across c, the ε₂ of the transitions between bands is already over 1 at 0.3 eV, the lowest energy that is looked at, so no onset is given. A clear window, in which it stays under 1 just above the plasmon, is looked for only where the plasmon lies under 5 eV.", "At 633 nm, depending on the polarisation, it reflects 56% across c and 48% along c, a contrast of 8 points.", "The absorption of a small sphere of it in water has no strong, clear peak between 0.5 and 5 eV, but rises to 37 μm² per μm³ by 5 eV. The sphere's plasmon needs ε₁ near −3.5 and a small ε₂.", "From 0.85 eV to 1.66 eV, ε₁ is negative for one polarisation and positive for another, and that is the widest of several such stretches. But to count as hyperbolic it has to be larger in size than ε₂ in both, and no such range is 0.05 eV wide. Within that stretch it comes nearest at 1.16 eV, where ε is 12 + 35i across c and −18 + 17i along c.", "The remaining notes are on the crystal's structure and ground state.", "The magnetic order is undecided, since the lowest states are too close to rank with confidence. DFT often gives a metal weak moments that the real one lacks, so this one's may not be real."]}, "run_times": {"this_property": ["r²SCAN single point with independent-particle optics (12 atoms, 576 k-points, 288-point k-mesh for the optics, 205 bands, k·p interpolation between the k-points, spin-polarised): 2.1 min on 16 vCPUs (AMD EPYC)."]}}